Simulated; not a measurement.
{"formula": "Ba2CaAl", "space_group": "Imm2", "property": "electric field gradients and quadrupole couplings", "method": {"name": "r²SCAN", "program": "dft", "known_error": "These runs use the DFT code's usual PAW data, as the ground state did."}, "notes": ["The gradients are for atoms at rest. Vzz is the tensor's principal value of largest size. A coupling is the size of eQVzz/h, for the isotope's tabulated quadrupole moment Q (Stone, IAEA, INDC(NDS)-0833, 2021). A site's number counts its element's sites in the structure's order.", "The gradients are those of the magnetic state, whose order, uneven filling of the orbitals or slight distortion can give a site a gradient or an asymmetry that the structure's symmetry forbids. Where it makes a site's atoms differ, the largest is given. An NQR line leaves out the hyperfine field of that order, which would split it."], "caution": "Some of these results are doubtful; see the notes after them.", "structure": {"cell": {"a": 4.134, "b": 6.265, "c": 13.734}, "sites": [["Ba", "2a", 0, 0, 0], ["Ba", "2b", 0, 0.5, 0.1902], ["Ca", "2a", 0, 0, 0.3803], ["Al", "2b", 0, 0.5, 0.7063]], "relaxed_in": "r²SCAN", "starting_structure": "a calculated one from the Alexandria database"}, "values": {"sites": {"Ba1": {"Vzz_1e21_V_per_m2": 6.29, "asymmetry": 0.85, "isotope": "137Ba", "quadrupole_coupling_size_MHz": 35.9, "highest_NQR_line_MHz": 20.0}, "Ba2": {"Vzz_1e21_V_per_m2": -8.1, "asymmetry": 0.62, "isotope": "137Ba", "quadrupole_coupling_size_MHz": 46.2, "highest_NQR_line_MHz": 24.5}, "Ca": {"Vzz_1e21_V_per_m2": 2.58, "asymmetry": 0.08, "isotope": "43Ca", "quadrupole_coupling_size_MHz": 2.55, "highest_NQR_line_MHz": 0.546}, "Al": {"Vzz_1e21_V_per_m2": 1.21, "asymmetry": 0.04, "Vzz_axis": "along a", "isotope": "27Al", "quadrupole_coupling_size_MHz": 4.28, "highest_NQR_line_MHz": 1.28}}}, "ground_state": {"method": "r²SCAN", "program": "dft", "energy_above_hull_meV_per_atom": null, "magnetic_order": "ferrimagnetic", "kind_of_order_is_decided_in_this_method": false}, "notes_on_the_results": {"notes": ["At Ba1, Ba2 and Ca, a coarser mesh of k-points may change the gradient by up to a quarter, or by 0.04 × 10²¹ V/m² where it is small.", "Where the asymmetry is near 1, Vzz's sign and axis say little.", "The remaining notes are on the crystal's structure and ground state.", "The magnetic order is undecided, since the lowest states are too close to rank with confidence. DFT often gives a metal weak moments that the real one lacks, so this one's may not be real.", "We don't give the energy above the hull, which is in doubt."]}, "run_times": {"this_property": ["r²SCAN single point with electric field gradients (4 atoms, 6,000 k-points, spin-polarised): 3.5 min on 16 vCPUs (Intel Xeon).", "r²SCAN single point with electric field gradients on a coarser k-mesh as a check (4 atoms, 2,560 k-points, spin-polarised): 3.4 min on 4 vCPUs (Intel Xeon).", "Together these used 69 vCPU-minutes."]}}